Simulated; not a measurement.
{"formula": "Ag3HfF7", "space_group": "Cm", "property": "point defect", "of": {"defect": "O on F's site", "site": ["F", "4b", 0.364, 0.1878, 0.8619]}, "method": {"name": "r²SCAN supercell at one k-point, searched from several starting structures in PBEsol, relaxed in VASP, given its energies by single points in our DFT code, corrected for its size, and set against HSE06's band edges", "program": "VASP 6.6.1 for the supercells' structures, with our DFT code for their energies, our DFT code for the band edges and the permittivity, and pydefect 0.10.1 for the correction", "known_error": "Twenty-four acceptors' levels were 0.26 eV from measured ones on average, and mostly too deep; formation energies were 0.5 eV off for Schottky and Frenkel pairs, nearly all in halides, and a like calculation of neutral oxygen vacancies was 0.8 eV off. All those tests but the oxygen vacancies' had VASP's energies for the supercells, and not our DFT code's. The cells weren't relaxed again in our DFT code, which would usually change the energies only slightly. A capture's relaxation and emission peak are more sensitive to that."}, "notes": ["F₂ and O₂ are taken as no richer than at 1000 K and 1 bar, and all else is at 0 K.", "The remaining notes are on the crystal's structure and ground state.", "r²SCAN puts Cu's and Ag's filled d levels too high, so such a compound's gap is typically 1 to 2 eV too narrow, and can close."], "caution": "Some of these results are doubtful; see the notes after them.", "values": {"host_band_gap_eV": 3.49, "stable_charges": [1, 0, -1], "transition_levels": [{"charges": "+1/0", "above_valence_band_eV": 1.15, "below_conduction_band_eV": 2.35}, {"charges": "0/-1", "above_valence_band_eV": 1.84, "below_conduction_band_eV": 1.66}], "formation_energy_with_fermi_level_at_valence_band_top_eV": {"+1": null, "0": 1.89, "-1": 3.73}, "formation_energy_with_fermi_level_in_mid_gap_eV": 1.89, "growth_for_these_energies": {"favours_the_defect": "most", "chemical_potentials_from_elements_at_0_K_eV": {"O": -1.1, "F": -2.01}, "in_equilibrium_with": ["the phases into which the crystal would decompose, in its place", "O₂ gas at 1000 K and 1 bar", "solid AgF from our own calculations", "solid Ag₅F₄ from our own calculations"]}, "unpaired_electrons": {"+1": null, "0": 1, "-1": 0}, "capture_of_a_carrier": {"charge_before": -1, "captures": "hole", "zero_phonon_line_eV": 1.84, "relaxation_energy_eV": null, "mean_phonon_energy_meV": null, "huang_rhys_factor": null, "classical_barrier_to_nonradiative_capture_eV": null, "emission_peak_if_radiative_eV": null, "emission_width_at_300_K_eV": null}}, "structure": {"cell": {"a": 7.723, "b": 7.587, "c": 6.26, "beta": 119.99}, "sites": [["Ag", "2a", 0, 0, 0], ["Ag", "4b", 0.0086, 0.2142, 0.6043], ["Hf", "2a", 0.5547, 0, 0.1056], ["F", "2a", 0.3402, 0, 0.2049], ["F", "2a", 0.6288, 0, 0.8291], ["F", "2a", 0.8664, 0, 0.2779], ["F", "4b", 0.1432, 0.2883, 0.3343], ["F", "4b", 0.364, 0.1878, 0.8619]], "relaxed_in": "r²SCAN", "starting_structure": "a calculated one from the Alexandria database"}, "ground_state": {"method": "r²SCAN", "program": "our DFT code", "energy_above_hull_meV_per_atom": 14, "magnetic_order": "none"}, "notes_on_the_results": {"notes": ["Charges from +1 to −1 were calculated, in a supercell of 55 atoms whose images lie 9.6 Å apart. There, at one mean-value k-point, away from Γ, VASP relaxed twelve defect structures with PBEsol, and then, with r²SCAN, the best at each charge that the defect held. A relaxation stops, often at its first step in the second functional, once it is predicted to gain under 4 meV more in the first or 8 meV in the second, and that gain is counted. One that runs out of steps may have up to 50 meV left. The size correction (after Kumagai and Oba) uses a static permittivity of 7 to 35 by axis. Of three sites it is on the one that is lowest at a charge of −1, by 0.20 and 0.36 eV in PBEsol. Its other charges were started only there, and on another site its levels may differ. Of the five sites that F has, only three were calculated.", "Aligned by the mean electrostatic potential, HSE06's valence-band top lies 1.05 eV below r²SCAN's, and its conduction-band bottom 0.47 eV above r²SCAN's, whose gap is 1.97 eV with the supercell's settings. These values leave out spin–orbit coupling, which narrows the ground state's gap by 0.09 eV. Unless it is said below, a deep level stays put while those edges move, so its depth changes by that edge's shift.", "The formation energies and levels are from single points in our DFT code with r²SCAN, at the same k-point, on the structures that VASP relaxed: the perfect cell's and the defect's at charges of +1, 0 and −1. The elements' energies are our DFT code's too, as the chemical potentials are. The structures, the spins, the orbitals that decide which states count and the relaxation that follows a capture are VASP's. So are r²SCAN's own gap and band edges above, and the energy by which the perfect crystal traps a carrier, which therefore compares only roughly with the energies here.", "At a charge of −1, it has 1 Hf at 1.97 Å and 3 Ag at 2.20 to 2.30 Å, where F had 1 Hf at 2.07 Å and 2 Ag at 2.40 to 2.49 Å. At a charge of 0, with one unpaired electron and 71% of the atoms' spin on one Ag and one O, it has 3 Ag at 2.10 to 2.28 Å and 1 Hf at 2.12 Å, where F had 1 Hf at 2.07 Å and 2 Ag at 2.40 to 2.49 Å, and lies 0.3 Å off the site. At a charge of +1, with two unpaired electrons and 78% of the atoms' spin on one O and three Ag, it has 3 Ag at 2.10 to 2.22 Å and 1 Hf at 2.28 Å, where F had 1 Hf at 2.07 Å and 2 Ag at 2.40 to 2.49 Å, and lies 0.4 Å off the site.", "These energies put the crystal 14 meV per atom above its competing phases of other formulas, which is within the functional's error, so it is taken as level with them, which narrows the chemical potentials' range or fixes them.", "At a charge of −1 the defect can capture a hole from the valence-band top, which frees 1.84 eV. The energy that the atoms then give to phonons is uncertain, since before they move the captured carrier may lie partly in a band, so it isn't given, and nor is what follows from it. Any error in HSE06's gap passes into these energies. The hole is taken from its band's edge, though by this method it first traps itself in this crystal, by 1.54 eV, which would lower the zero-phonon line by as much.", "By this method, the last hole at a charge of +1 is bound hardly more deeply, if at all, than one that traps itself in the perfect crystal, which gains 1.54 eV with its self-interaction avoided. So it may belong or pass to the host, and that charge may not be stable. Each charge's spin was chosen at a k-point that splits degenerate levels, and in PBEsol unless another came close there, so a higher one may be the true one. Only the nearest neighbours are listed, so longer bonds may be left out. HSE06 often makes so wide a gap too narrow, by a few tenths of an eV or, in the widest, by over 2 eV, so levels may lie further from one edge or both than is given, and one just inside the true gap may be missed. The edges' error also passes into the formation energies of charged states, and of those with a shallow or localised carrier.", "With two or more holes, this defect may have a lower structure than the search found, since the atoms around it can then bond or move in more ways than were tried. So the values that this is likeliest to change aren't given, and the others are for the structures that were found."]}, "run_times": {"this_property": ["Our DFT code, r²SCAN single point (11 atoms, 60 k-points): 12 s on 4 vCPUs (AMD EPYC).", "Our DFT code, HSE06 single point with band energies (11 atoms, 60 k-points, bands at 3 k-points): 76 s on 16 vCPUs (AMD EPYC).", "Our DFT code, r²SCAN single point with band energies (11 atoms, 128 k-points, bands at 4 k-points): 19 s on 4 vCPUs (AMD EPYC).", "Our DFT code, r²SCAN DFPT Γ-point phonons, permittivity and Born charges with their ground state (11 atoms, 100 k-points, further k-points of its own for the field's response): 63 s on 16 vCPUs (AMD EPYC).", "pydefect, finite-size charge corrections, 12 runs: 2 to 3 s each on 4 vCPUs (AMD EPYC), summing to 28 s.", "Our DFT code, r²SCAN single point, 4 runs (55 atoms, 1 k-point): from 16 s (charged cell) to 52 s on 4 vCPUs (Intel Xeon), summing to 2.3 min.", "Its runs, timed or not, include those on the perfect crystal, and any on an element, but not those behind its hull of competing phases."]}}